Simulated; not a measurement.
{"formula": "Sm4GaSbS9", "space_group": "Aea2", "property": "an insulator's band gap by Slater's half-occupation idea, a semilocal stand-in for GW", "method": {"name": "the DFT-1/2 method, starting from the crystal as relaxed in r²SCAN", "program": "VASP 6.6.1; Quantum ESPRESSO 7.5 for the free atoms' tabulated potentials", "run_in": "PBEsol-1/2", "in_general": "Ferreira, Marques and Teles's method (2008) adds to PBEsol the change in an atom's potential on losing half an electron, cut off to give the widest gap. It is self-consistent, without spin–orbit coupling. Against Tran and Blaha's measured gaps (2017), ours average 0.3 eV too wide for 32 semiconductors (at worst 1.0), and too narrow for five wide-gap oxides (0.5), seven wide-gap halides (1.0), and copper(I) oxide and halides (0.9). Quantum ESPRESSO's atomic code gives that change in the potential, and VASP the levels. Our own scripts trim the change, add it to the PAW data, choose the shells and radii, and find the band edges.", "caveats": ["Its base functional and its rule for d shells were kept here partly because the alternatives overshot measured gaps further, and this crystal may have been among those compared.", "Our PAW files hold the 4f electrons of Sm in the core, as those of a trivalent ion, so its 4f moments and levels are left out unless a method treats that shell by name."]}, "structure": {"cell": {"a": 13.695, "b": 14.084, "c": 14.335}, "sites": [["Sm", "8b", 0.1, 0.1726, 0], ["Sm", "8b", 0.1042, 0.1105, 0.45], ["Sm", "8b", 0.1836, 0.1663, 0.7178], ["Sm", "8b", 0.1864, 0.391, 0.4904], ["Ga", "8b", 0.0917, 0.3956, 0.2271], ["Sb", "8b", 0.1137, 0.4218, 0.7636], ["S", "4a", 0, 0, 0.0067], ["S", "4a", 0, 0, 0.6375], ["S", "8b", 0.0081, 0.1922, 0.8203], ["S", "8b", 0.0692, 0.2533, 0.5752], ["S", "8b", 0.0806, 0.0927, 0.2533], ["S", "8b", 0.1001, 0.4094, 0.9342], ["S", "8b", 0.1883, 0.303, 0.1328], ["S", "8b", 0.1986, 0.4863, 0.3133], ["S", "8b", 0.2454, 0.2332, 0.3853], ["S", "8b", 0.2473, 0.0581, 0.0702]], "relaxed_in": "r²SCAN", "starting_structure": "a measured one from the Crystallography Open Database"}, "values": {"band_gap_in_PBEsol-1/2_in_eV": 3.23, "excess_of_the_least_direct_gap_over_the_band_gap_in_PBEsol-1/2_in_eV": 0}, "notes_on_the_results": {"notes": ["Band gap in PBEsol-1/2, by VASP, on the structure that r²SCAN gave: 3.23 eV, direct, at the zone-boundary point k = (0, 0, 1). Here k is in the reciprocal axes of the conventional cell.", "In plain PBEsol, the valence top's projection on the atoms' orbitals is 89% S p. Half an electron was taken from S 3p.", "The radius was scanned on a coarser k-mesh, where plain PBEsol gives a gap of 2.10 eV. With S 3p's potential cut off at 1.57, 1.83 and 2.14 Å, the gap is 3.06, 3.24 and 3.09 eV, so 1.85 Å was taken, at the peak of a curve through those.", "With the correction, the projection is 92% S p at the valence top, and 32% Sm d, 19% Sb p, 18% S p and 13% Ga s at the conduction bottom.", "Band gap in r²SCAN itself, by our DFT code in the ground state: 2.57 eV, indirect, from a point near k = (0.33, 0, 0) to the zone-boundary point k = (0, 0, 1)."]}, "run_times": {"this_calculation": ["VASP, PBEsol-1/2 ground state and band-edge search, with the coarser runs that choose the correction (60 atoms, 8 k-points): 84 min on 60 vCPUs (Intel Xeon)."]}}